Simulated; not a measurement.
{"formula": "SrY4Si3O13", "space_group": "P6_3", "property": "band gap", "method": {"name": "HSE06, without phonons or spin–orbit coupling, but for the values that name the coupling", "program": "dft"}, "values": {"band_gap_eV": 6.5, "gap_type": "direct", "valence_top_at": "Γ", "conduction_bottom_at": "Γ", "least_direct_gap_eV": 6.5, "band_gap_with_spin_orbit_eV": 6.5}, "structure": {"cell": {"a": 9.363, "c": 6.901}, "sites": [["Sr", "2b", "1/3", "2/3", -0.0001], ["Y", "2b", "1/3", "2/3", 0.5007], ["Y", "6c", 0.0052, 0.2368, 0.752], ["Si", "6c", 0.0254, 0.3932, 0.2482], ["O", "2a", 0, 0, 0.2385], ["O", "6c", 0.0796, 0.3227, 0.4335], ["O", "6c", 0.0994, 0.3447, 0.0618], ["O", "6c", 0.1171, 0.5929, 0.2739], ["O", "6c", 0.1726, 0.6944, 0.7284]], "relaxed_in": "r²SCAN", "starting_structure": "a guess, made by putting other elements into another crystal's structure, and relaxing or resizing it with learned potentials"}, "ground_state": {"method": "r²SCAN", "program": "dft", "energy_above_hull_meV_per_atom": 0, "band_gap_eV": 5.45, "magnetic_order": "none"}, "notes_on_the_results": {"notes": ["Spin–orbit coupling doesn't change the gap in r²SCAN on this structure, and so is taken not to change HSE06's."], "on_the_method": {"known_error": "In our tests on 19 crystals other than halides to which it gave over 6 eV, HSE06 missed the measured gap, mostly an edge of absorption, by 0.65 eV on average, and was usually too narrow."}}, "run_times": {"this_property": ["HSE06 single point with band energies (42 atoms, 12 k-points, bands at 6 k-points): 70 s on 16 vCPUs (AMD EPYC).", "r²SCAN+SOC single point with band energies (42 atoms, 36 k-points, with a search for the band edges over many further k-points): 2.3 min on 16 vCPUs (AMD EPYC).", "Together these used 56 vCPU-minutes.", "Of these, the runs added for a study of the band edges with spin–orbit coupling (methods run: r²SCAN+SOC) used 37 vCPU-minutes.", "A calculation may also rest on runs that weren't added for it."]}}